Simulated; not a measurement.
{"formula": "CuGeSe3", "space_group": "P2_1/m", "property": "Bader charges", "method": {"name": "r²SCAN+rVV10, with Bader's analysis of the density", "program": "our DFT code", "known_error": "In our tests on over 100 crystals, our DFT code's and VASP's mean charges of an element differed by 0.01 e in the median, and by about 0.3 e at most, in perchlorates, where our DFT code's match a calculation with all the electrons."}, "notes": ["A Bader charge is not an oxidation state: in a salt it's usually smaller, and in an alloy it also counts how the atoms share the space.", "Our own script averages the atoms' charges, and gives any maximum of the density on a bond between two like atoms of a non-metal or metalloid to those atoms.", "Electrons between the atoms, as in an electride, count as an atom's unless the density has a maximum there."], "caution": "The crystal's structure or ground state is in some doubt; see the notes after the results.", "values": {"mean_charges_e": {"Cu": 0.54, "Ge": 0.99, "Se": -0.51}, "mean_basin_volumes_Å3": {"Cu": 14.6, "Ge": 15.7, "Se": 29.3}}, "structure": {"cell": {"a": 6.849, "b": 3.598, "c": 9.741, "beta": 99.57}, "sites": [["Cu", "2e", 0.1746, 0.25, 0.1748], ["Ge", "2e", 0.2994, 0.25, 0.6901], ["Se", "2e", 0.0628, 0.25, 0.8457], ["Se", "2e", 0.6014, 0.25, 0.8491], ["Se", "2e", 0.7436, 0.25, 0.4693]], "relaxed_in": "r²SCAN+rVV10", "starting_structure": "a calculated one from the Alexandria database"}, "ground_state": {"method": "r²SCAN+rVV10", "program": "our DFT code", "energy_above_hull_meV_per_atom": 87, "magnetic_order": "none"}, "notes_on_the_results": {"notes": ["The remaining notes are on the crystal's structure and ground state.", "The crystal's relaxation moved far from the starting structure."]}, "run_times": {"this_property": ["Our DFT code, r²SCAN+rVV10 single point with Bader charges (10 atoms, 392 k-points): 20 s on 16 vCPUs (AMD EPYC)."]}}